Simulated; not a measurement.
{"formula": "Pd5In3", "space_group": "Pbam", "property": "plasma frequency and Fermi velocity", "method": {"name": "r²SCAN", "program": "The DFT code and BoltzTraP2 26.3.1", "known_error": "In our tests on 28 metals, its plasma frequencies missed the measured ones by 13% in the median and were mostly too high, most of all in the magnets Fe and FeSn, at 1.7 and 2.6 times the measured."}, "notes": ["BoltzTraP2 interpolated the bands from 2400 irreducible k-points. The sums over the Fermi surface are at 300 K, without spin–orbit coupling. The plasma frequency is Drude's, unscreened. All electrons are taken to have one mean free path λ, which isn't calculated. Correlations that make electrons heavier are left out."], "structure": {"cell": {"a": 5.656, "b": 11.137, "c": 4.246}, "sites": [["Pd", "2a", 0, 0, 0], ["Pd", "4g", 0.0683, 0.256, 0], ["Pd", "4h", 0.1981, 0.6095, 0.5], ["In", "2c", 0, 0.5, 0], ["In", "4h", 0.1779, 0.8574, 0.5]], "relaxed_in": "r²SCAN", "starting_structure": "a calculated one from the Materials Project"}, "values": {"plasma_frequency_eV": 4.11, "rms_fermi_velocity_1e5_m_per_s": 5.1, "resistivity_times_mean_free_path_1e-16_ohm_m2": 16.3, "lowest_plasma_frequency_eV": 3.97, "highest_plasma_frequency_eV": 4.32, "resistivity_times_mean_free_path_along_best_axis_1e-16_ohm_m2": 14.5, "resistivity_times_mean_free_path_along_worst_axis_1e-16_ohm_m2": 17.4}, "ground_state": {"method": "r²SCAN", "program": "dft", "energy_above_hull_meV_per_atom": 0, "magnetic_order": "none"}, "notes_on_the_results": {"notes": ["The plasma frequency is 4.32 eV along c, 4.03 along b and 3.97 along a, with a root mean square of 4.11.", "The resistivity times λ is 14.5 × 10⁻¹⁶ Ω m² along c, 17.2 along b and 17.4 along a, with a harmonic mean of 16.3."]}, "run_times": {"this_property": ["r²SCAN single point with band energies, 13 runs (16 atoms, 180 k-points): from 18 s (bands at 64 k-points) to 1.7 min (bands at 600 k-points) on 16 vCPUs, summing to 12 min.", "BoltzTraP2, band interpolation and Boltzmann transport, 5 runs (16 atoms, 8 bands): from 6 s (360 irreducible k-points) to 34 s (2,400 irreducible k-points) on 4 vCPUs (Intel Xeon), summing to 63 s.", "Together these used 3.4 vCPU-hours."]}}